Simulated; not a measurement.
{"title": "Si₂H₆(g) → SiH₃* + SiH₃*, at whichever two nearby dimer atoms give the lowest path (bare Si and bare Si) on Si(001)-2×1, strained by −1.5% in its plane", "sort": "dissociative adsorption", "process": "epitaxy on Si from the vapour, or its doping, pretreatment or contamination", "equation": "Si₂H₆(g) → SiH₃* + SiH₃*", "surface": "Si(001)-2×1, strained by −1.5% in its plane: rows of dimers, eight to a cell. It is clean. The site is whichever two nearby dimer atoms give the lowest path (Si and Si), which are bare. In the equation, * marks a group on the surface.", "molecules": ["disilane"], "series": [{"series": "dissociative adsorption, as the strain changes (reaction: Si₂H₆(g) → SiH₃* + SiH₃*; crystal: Si; face: (001)-2×1; cover of the other sites: none; at whichever two nearby dimer atoms give the lowest path (bare Si and bare Si))", "what_changes": "the strain", "here": "strained by −1.5% in its plane"}, {"series": "dissociative adsorption, as the reaction changes (crystal: Si; face: (001)-2×1; cover of the other sites: none; strain: strained by −1.5% in its plane; at whichever two nearby dimer atoms give the lowest path (bare Si and bare Si))", "what_changes": "the reaction", "here": "Si₂H₆(g) → SiH₃* + SiH₃*"}, {"series": "dissociative adsorption, as the crystal changes (reaction: Si₂H₆(g) → SiH₃* + SiH₃*; face: (001)-2×1; cover of the other sites: none; site: whichever two nearby dimer atoms give the lowest path; strain: strained by −1.5% in its plane)", "what_changes": "the crystal", "here": "Si, at whichever two nearby dimer atoms give the lowest path (bare Si and bare Si)"}], "method": {"slab": "The slab has 7 atomic layers, and was built, before its strain, at the bulk's r²SCAN+rVV10 lattice constants. Its lowest two layers are held, as is the underside's ending of H. The top's reconstruction and cover were chosen, and weren't tested against others. For this record DFT relaxed all but the 64 held atoms of the slab's 144 (Si₁₁₂H₃₂), in a periodic cell of 15.14 by 15.14 Å at 90° (2.29 nm²) that is 27.5 Å high.", "dft": "Plane-wave PAW DFT in our DFT code, with a cutoff of 510 eV (around which the plane waves fade out), the single k-point (0.25, 0.25), Gaussian smearing of 0.02 eV and a dipole correction. Each gas is one molecule in a box, at the same cutoff. Structures were converged on r²SCAN+rVV10's own forces, to 0.03 eV/Å unless a doubt says otherwise, by our optimiser, in which a learned potential only chooses the next point. Each energy is then a single point with a search for lower electronic states, magnetic ones included. The values in HSE06-D3(BJ), rev-vdW-DF2 and RPBE are such single points on r²SCAN+rVV10's structures, and not those methods' own minima or saddles. RPBE has no dispersion term, so can put a state that dispersion binds, as it does a large adsorbed molecule, far too high.", "search": "Paths were searched with the potential PET-MAD (PET-MAD-S 1.6, learned from r²SCAN without spin), with D3(BJ) added. From 10 choices of reacting atoms it relaxed 112 poses with the bonds half made, tried to climb from 17 of them to saddles, and drove the bonds from 10 other starts, and found 4 paths, repeats included. The choices were of these sorts: the two halves go to the two atoms of one dimer; the two halves go to neighbouring atoms of two dimers in one row; the two halves go to facing atoms of two dimer rows; the two halves go to opposite ends of two neighbouring dimers. One of the lowest paths was then tried in DFT. Each saddle has a negative curvature in DFT, and was followed down on both sides. A lower path, or another reaction altogether, may exist. Any barrier between the gas and the path's start wasn't searched for in DFT.", "zero_point_terms": "They are harmonic, from the vibrations of 16 atoms at and around the reacting bonds, with all the others held. Each is for r²SCAN+rVV10's own states, and needn't suit a method whose value is between others.", "warnings": "The optimiser's points go through the program's interface for dynamics, which can warn of a trajectory's energy whenever the search jumps to an unrelated structure. A real change of electronic state at a given structure shows against its single point, and is then listed as a doubt."}, "known_errors": ["This sort of step missed our check against measurements. Against 3 measured activation energies of hydrides' and HCl's sticking on Si(001) and Ge(001), with zero-point terms added and the lowest of our mechanisms for each, r²SCAN+rVV10 was off by 0.33 eV on average (98% of their mean size), and too low in each. On the same structures the error was 0.26 eV (77%) in HSE06-D3(BJ), 0.21 eV (62%) in rev-vdW-DF2, 0.19 eV (57%) in RPBE. An apparent activation energy of sticking is only a rough measure of the saddle's energy from the gas.", "In 94 random steps of this kind, a second search with two to four times the tries found a path more than 0.1 eV lower, or one with no barrier, in 6, where barriers averaged 1.0 eV. Six slower ones hadn't ended, and neither search can find a mechanism that wasn't among its routes.", "On our structures, mostly of non-metals, VASP's single points repeated 133 of r²SCAN+rVV10's barriers to 0.008 eV on average (1% of their mean size), and 159 reaction energies to 0.012 eV (1%). A finer k-mesh moved such values by under 0.01 eV on average (under 1%), and by 0.17 eV at most.", "Energies are electronic ones, extrapolated to no smearing, with no zero-point, thermal or entropy terms and no spin–orbit coupling. They hold for this slab and coverage, and the slab's size wasn't varied for this case."], "doubts": ["Some of these results are doubtful; see the notes after them."], "reacting_bonds": {"site_and_mechanism": "the two halves go to facing atoms of two dimer rows", "bonds_to_form": ["Si145–Si11", "Si146–Si10"], "bonds_to_break": ["Si145–Si146"]}, "outcome": "One saddle was found on the path.", "values": [{"quantity": "barrier", "definition": "The energy of the saddle less that of the adsorbed complex. The path itself starts 0.09 eV above the latter, and no barrier between those two was calculated.", "eV": {"r²SCAN+rVV10": 0.52, "HSE06-D3(BJ)": 0.45, "rev-vdW-DF2": 0.5, "RPBE": 0.61}, "agreement": "The slab's 3 methods with dispersion span 0.07 eV, or 13% of r²SCAN+rVV10's value.", "zero_point_term_to_add_eV": {"r²SCAN+rVV10": 0.01}}, {"quantity": "saddle's energy from the gas", "definition": "The energy of the saddle less that of the reactants apart. It's negative where the saddle lies below the gas's level.", "eV": {"r²SCAN+rVV10": -0.11, "HSE06-D3(BJ)": -0.39, "rev-vdW-DF2": -0.1, "RPBE": 0.76}, "agreement": "The slab's 3 methods with dispersion agree on the sign, and span 0.29 eV, or 264% of r²SCAN+rVV10's value. RPBE, without dispersion, has the opposite sign to r²SCAN+rVV10.", "zero_point_term_to_add_eV": {"r²SCAN+rVV10": 0.03}}, {"quantity": "reverse barrier", "definition": "The energy of the saddle less that of the path's end.", "eV": {"r²SCAN+rVV10": 2.06, "HSE06-D3(BJ)": 1.89, "rev-vdW-DF2": 1.65, "RPBE": 1.88}, "agreement": "The slab's 3 methods with dispersion span 0.41 eV, or 20% of r²SCAN+rVV10's value.", "zero_point_term_to_add_eV": {"r²SCAN+rVV10": -0.03}}, {"quantity": "largest rise", "definition": "Each method's own largest rise from one state to a later one, between the reactants and the products, among the states that it calculated. In r²SCAN+rVV10 it's from the adsorbed complex to the saddle.", "eV": {"r²SCAN+rVV10": 0.52, "HSE06-D3(BJ)": 0.45, "rev-vdW-DF2": 0.5, "RPBE": 0.76}, "agreement": "The slab's 3 methods with dispersion span 0.07 eV, or 13% of r²SCAN+rVV10's value.", "zero_point_term_to_add_eV": {"r²SCAN+rVV10": 0.01}}, {"quantity": "adsorption energy", "definition": "The energy of the adsorbed complex less that of the reactants apart. It's negative where the gas binds, before it reacts. Only places near the reacting sites were searched.", "eV": {"r²SCAN+rVV10": -0.63, "HSE06-D3(BJ)": -0.84, "rev-vdW-DF2": -0.6, "RPBE": 0.14}, "agreement": "The slab's 3 methods with dispersion agree on the sign, and span 0.24 eV, or 38% of r²SCAN+rVV10's value. RPBE, without dispersion, has the opposite sign to r²SCAN+rVV10.", "zero_point_term_to_add_eV": {"r²SCAN+rVV10": 0.02}}, {"quantity": "reaction energy", "definition": "The energy of the path's end less that of the reactants apart. It's negative where the step releases energy. The product is the minimum in which this path ends, relaxed again from a start with unpaired spins, and may not be the lowest.", "eV": {"r²SCAN+rVV10": -2.17, "HSE06-D3(BJ)": -2.28, "rev-vdW-DF2": -1.75, "RPBE": -1.12}, "agreement": "The slab's 3 methods with dispersion agree on the sign, and span 0.53 eV, or 24% of r²SCAN+rVV10's value. RPBE, without dispersion, has the same sign as r²SCAN+rVV10.", "zero_point_term_to_add_eV": {"r²SCAN+rVV10": 0.06}}, {"quantity": "reaction energy to the lowest product found", "definition": "The same equation's energy, to the lowest product of a separate search over sites and conformers, which a learned potential proposed and DFT relaxed. No path to that product was calculated. This case's series take this value. Its route or site, before it relaxed: the two halves go to the two atoms of one dimer. In it Si11 is bonded to Si146, Si23, Si27 and Si12; Si12 is bonded to Si145, Si28, Si24 and Si11; Si145 is bonded to H150, H152, H151 and Si12; Si146 is bonded to H149, H147, H148 and Si11.", "eV": {"r²SCAN+rVV10": -2.54, "HSE06-D3(BJ)": -2.72, "rev-vdW-DF2": -2.34, "RPBE": -1.72}, "agreement": "The slab's 3 methods with dispersion agree on the sign, and span 0.38 eV, or 15% of r²SCAN+rVV10's value. RPBE, without dispersion, has the same sign as r²SCAN+rVV10."}], "rate_constants": {"about": "log₁₀ of rates in s⁻¹ over one saddle at one site, by harmonic transition-state theory. Each takes its method's energies, and r²SCAN+rVV10's quantum vibrations of the atoms that the zero-point terms cover, with those under 50 cm⁻¹ raised to that. The spread is that of the methods with dispersion. It isn't the whole error, since tunnelling, other paths, anharmonic motion and the other atoms' entropy are left out. None is given where a barrier is too low for the theory, or from a molecule that the method binds by under 3kT. They haven't been checked against measurements, and aren't rates of growth or etching.", "tables": [{"of": "From the gas over the saddle. It's for a free site and an ideal gas at 1 Torr, and holds while adsorbed molecules mostly desorb again. None is given where they would mostly fill the site.", "rates": [{"celsius": 400, "log10_per_second": {"r²SCAN+rVV10": 2.0, "HSE06-D3(BJ)": 4.1, "rev-vdW-DF2": 2.0, "RPBE": -4.5}, "spread_in_decades": 2.1}, {"celsius": 600, "log10_per_second": {"r²SCAN+rVV10": 2.1, "HSE06-D3(BJ)": 3.7, "rev-vdW-DF2": 2.0, "RPBE": -2.9}, "spread_in_decades": 1.7}, {"celsius": 800, "log10_per_second": {"r²SCAN+rVV10": 2.1, "HSE06-D3(BJ)": 3.4, "rev-vdW-DF2": 2.1, "RPBE": -2.0}, "spread_in_decades": 1.3}, {"celsius": 1000, "log10_per_second": {"r²SCAN+rVV10": 2.2, "HSE06-D3(BJ)": 3.3, "rev-vdW-DF2": 2.1, "RPBE": -1.3}, "spread_in_decades": 1.2}]}, {"of": "From the adsorbed complex over the saddle. The molecule can desorb instead, so this doesn't rank gases by how readily they react.", "rates": [{"celsius": 400, "log10_per_second": {"r²SCAN+rVV10": 8.4, "HSE06-D3(BJ)": 8.9, "rev-vdW-DF2": 8.6, "RPBE": null}, "spread_in_decades": 0.5}, {"celsius": 600, "log10_per_second": {"r²SCAN+rVV10": 9.3, "HSE06-D3(BJ)": 9.7, "rev-vdW-DF2": 9.4, "RPBE": null}, "spread_in_decades": 0.4}, {"celsius": 800, "log10_per_second": {"r²SCAN+rVV10": 9.9, "HSE06-D3(BJ)": 10.2, "rev-vdW-DF2": 10.0, "RPBE": null}, "spread_in_decades": 0.3}, {"celsius": 1000, "log10_per_second": {"r²SCAN+rVV10": 10.3, "HSE06-D3(BJ)": 10.6, "rev-vdW-DF2": 10.4, "RPBE": null}, "spread_in_decades": 0.3}]}, {"of": "Backwards from the path's end over the saddle.", "rates": [{"celsius": 400, "log10_per_second": {"r²SCAN+rVV10": -2.7, "HSE06-D3(BJ)": -1.4, "rev-vdW-DF2": 0.4, "RPBE": -1.3}, "spread_in_decades": 3.1}, {"celsius": 600, "log10_per_second": {"r²SCAN+rVV10": 0.9, "HSE06-D3(BJ)": 1.8, "rev-vdW-DF2": 3.2, "RPBE": 1.9}, "spread_in_decades": 2.3}, {"celsius": 800, "log10_per_second": {"r²SCAN+rVV10": 3.1, "HSE06-D3(BJ)": 3.9, "rev-vdW-DF2": 5.0, "RPBE": 3.9}, "spread_in_decades": 1.9}, {"celsius": 1000, "log10_per_second": {"r²SCAN+rVV10": 4.6, "HSE06-D3(BJ)": 5.3, "rev-vdW-DF2": 6.2, "RPBE": 5.3}, "spread_in_decades": 1.6}]}]}, "notes": ["HSE06-D3(BJ)'s values are less sure, since the program warned of the surface before the step, the saddle, the path's end and the adsorbed complex (dispersion reference change)."], "states": {"about": "All of these are r²SCAN+rVV10's, unless a key names another method. An atom's number is its place in the cell, and a bonded neighbour is any atom within about 1.3 times the sum of the covalent radii, which at a saddle can be a mere contact. Energies count from the surface before the step, with any arriving gas far away. An imaginary wavenumber is from DFT's curvature along a direction that the optimiser's model gave, so its size is a lower limit. Stiff vibrations are the harmonic ones above 1300 cm⁻¹, of the atoms around the reacting bonds alone. Bader's charges are left out where their basins were doubtful, and on a slab with covalent bonds between like atoms, where their signs can mislead. Löwdin's are on another scale, and are too positive by the electrons that their orbitals miss, as their mean shows. Atoms' moments are Hirshfeld's. A slab's gap and edges are those of the whole thin slab at its k-points, surface states and underside included, so they aren't the material's own. Those points omit Γ, so they can overstate even the slab's gap, and serve only to compare states. Where a molecule has no bound empty level, its LUMO is a state of its box. The dipole is the whole cell's, and is positive where its positive end is on top.", "in_order": [{"state": "the surface before the step", "is": "a minimum", "bonded_neighbours_Å": {"Si10": "Si9 2.34, Si22 2.38, Si26 2.38", "Si11": "Si27 2.32, Si23 2.32, Si12 2.34"}, "loewdin_charges_e": {"Si10": -0.12, "Si11": 0.25, "mean of all atoms": 0.04}, "gap_eV": {"r²SCAN+rVV10": 0.74, "HSE06-D3(BJ)": 1.13}, "band_edges_from_the_vacuum_eV": {"r²SCAN+rVV10": {"highest_filled": -5.41, "lowest_empty": -4.67}, "HSE06-D3(BJ)": {"highest_filled": -5.58, "lowest_empty": -4.45}}, "dipole_e_Å": -0.3}, {"state": "the arriving gas", "is": "a molecule of Si₂H₆", "lengths_Å": {"Si145–Si146": 2.34}, "stiff_vibrations_per_cm": [2209, 2214, 2215, 2216, 2224, 2225], "bonded_neighbours_Å": {"Si145": "H150 1.48, H151 1.48, H152 1.48, Si146 2.34", "Si146": "H149 1.48, H148 1.48, H147 1.48, Si145 2.34"}, "loewdin_charges_e": {"Si145": 0.4, "Si146": 0.4, "mean of all atoms": 0.05}, "homo_lumo_gap_eV": {"r²SCAN+rVV10": 7.19, "HSE06-D3(BJ)": 7.45}}, {"state": "the adsorbed complex", "is": "a minimum off the path, the lowest that was found with the gas whole, which may lie at another site", "energy_eV": -0.63, "lengths_Å": {"Si145–Si146": 2.34, "H149–Si14": 1.79, "Si146–Si14": 3.15}, "stiff_vibrations_per_cm": [1850, 2210, 2217, 2225, 2227, 2252], "bonded_neighbours_Å": {"Si14": "H149 1.79, Si30 2.33, Si26 2.34, Si13 2.40", "Si145": "H152 1.48, H151 1.48, H150 1.48, Si146 2.34", "Si146": "H148 1.48, H147 1.48, H149 1.56, Si145 2.34", "H149": "Si146 1.56, Si14 1.79"}, "loewdin_charges_e": {"Si14": 0.25, "Si145": 0.4, "Si146": 0.5, "H149": -0.09, "mean of all atoms": 0.04}, "gap_eV": {"r²SCAN+rVV10": 0.76, "HSE06-D3(BJ)": 1.15}, "dipole_e_Å": 0.05, "other_bonds_since_the_reactants": "Si14–H149 formed"}, {"state": "the path's start", "is": "a minimum", "energy_eV": -0.54, "lengths_Å": {"Si145–Si11": 4.14, "Si146–Si10": 4.63, "Si145–Si146": 2.34}, "other_bonds_since_the_reactants": "Si11–H149 formed"}, {"state": "the saddle", "is": "a saddle", "energy_eV": -0.11, "lengths_Å": {"Si145–Si11": 2.8, "Si146–Si10": 3.25, "Si145–Si146": 2.45}, "angles_deg": {"Si146–Si145–Si11": 68, "Si145–Si146–Si10": 178}, "imaginary_wavenumber_per_cm": 87, "stiff_vibrations_per_cm": [2117, 2217, 2234, 2248, 2263, 2264], "bonded_neighbours_Å": {"Si10": "Si9 2.34, Si22 2.38, Si26 2.38", "Si11": "Si23 2.35, Si27 2.35, Si12 2.42, Si145 2.80", "Si145": "H151 1.48, H150 1.48, H152 1.50, Si146 2.45, Si11 2.80", "Si146": "H149 1.47, H147 1.48, H148 1.48, Si145 2.45"}, "loewdin_charges_e": {"Si10": -0.14, "Si11": 0.19, "Si145": 0.4, "Si146": 0.44, "mean of all atoms": 0.04}, "gap_eV": {"r²SCAN+rVV10": 0.74, "HSE06-D3(BJ)": 1.13}, "dipole_e_Å": -0.04}, {"state": "the path's end", "is": "a minimum", "energy_eV": -2.17, "lengths_Å": {"Si145–Si11": 2.35, "Si146–Si10": 2.34, "Si145–Si146": 4.06}, "stiff_vibrations_per_cm": [2197, 2200, 2206, 2216, 2218, 2223], "bonded_neighbours_Å": {"Si10": "Si146 2.34, Si26 2.35, Si22 2.35, Si9 2.38", "Si11": "Si145 2.35, Si23 2.35, Si27 2.36, Si12 2.39", "Si145": "H151 1.48, H152 1.48, H150 1.49, Si11 2.35", "Si146": "H147 1.48, H149 1.49, H148 1.49, Si10 2.34"}, "loewdin_charges_e": {"Si10": 0.03, "Si11": 0.01, "Si145": 0.41, "Si146": 0.42, "mean of all atoms": 0.04}, "moments_muB": {"cell": 0.0, "Si9": 0.58, "Si12": -0.56}, "gap_eV": {"r²SCAN+rVV10": 0.67, "HSE06-D3(BJ)": 1.01}, "dipole_e_Å": -0.16}]}, "structures": {"about": "Positions in Å of the reacting groups and the atoms that hold them, with the vacuum along +z. The slab is periodic in its plane, so two bonded atoms may be printed a cell apart. The minima and saddles are r²SCAN+rVV10's.", "the path's start": "Si9 0.99 7.57 14.63; Si10 3.20 7.58 15.39; Si11 8.48 7.58 14.78; Si12 10.78 7.59 15.42; Si22 3.69 5.79 13.89; Si23 7.68 5.57 13.87; Si26 3.69 9.36 13.89; Si27 7.69 9.57 13.85; Si145 9.16 6.17 18.61; Si146 7.24 7.03 17.59; H147 6.23 6.05 17.13; H148 6.60 8.11 18.38; H149 7.62 7.83 16.31; H150 9.98 5.36 17.68; H151 9.94 7.30 19.16; H152 8.67 5.32 19.72", "the saddle": "Si9 0.92 7.57 14.62; Si10 3.14 7.58 15.36; Si11 8.50 7.57 14.86; Si12 10.86 7.58 15.40; Si22 3.68 5.79 13.89; Si23 7.70 5.59 13.88; Si26 3.68 9.36 13.89; Si27 7.71 9.55 13.88; Si145 8.35 7.46 17.66; Si146 6.13 7.53 16.62; H147 5.67 6.21 17.10; H148 5.63 8.68 17.40; H149 5.85 7.71 15.18; H150 9.15 6.22 17.60; H151 9.12 8.71 17.78; H152 7.48 7.34 18.87", "the path's end": "Si9 0.62 7.57 14.99; Si10 3.00 7.60 15.11; Si11 8.19 7.55 15.10; Si12 10.57 7.57 15.02; Si22 3.70 5.73 13.87; Si23 7.69 5.60 13.88; Si26 3.67 9.44 13.81; Si27 7.67 9.52 13.92; Si145 7.69 7.24 17.38; Si146 3.70 8.00 17.31; H147 3.77 6.77 18.14; H148 2.70 8.94 17.88; H149 5.02 8.68 17.29; H150 8.81 6.45 17.97; H151 7.59 8.54 18.09; H152 6.44 6.47 17.55"}, "notes_on_the_results": {"doubts": ["A further relaxation, which began with an unpaired electron on each lone dangling bond, lowered the path's end by 0.22 eV in r²SCAN+rVV10, and the values use that form. The way to it wasn't calculated, and any other state with two such bonds may be too high by about as much.", "The program warned of the lowest product in HSE06-D3(BJ) (dispersion reference change)."]}, "run_times": ["relaxations with the learned potential PET-MAD and D3(BJ) (144 atoms): 43 s on 8 vCPUs (AMD EPYC).", "r²SCAN+rVV10 relaxation in our DFT code, with the learned potential PET-MAD choosing the steps, 13 runs (144 to 154 atoms): 68 to 388 s each on 16 vCPUs (AMD EPYC, Intel Xeon, Intel Xeon 6975P-C, Intel Xeon Platinum 8259CL).", "r²SCAN+rVV10 single point in our DFT code, with a search for lower electronic states, 15 runs (144 to 152 atoms): 193 to 459 s each on 16 vCPUs (AMD EPYC, Intel Xeon, Intel Xeon 6975P-C).", "search for the step's paths with the learned potential PET-MAD and D3(BJ) (152 atoms): 4,732 s on 16 vCPUs (AMD EPYC).", "r²SCAN+rVV10 relaxation of a molecule in our DFT code, with the learned potential PET-MAD choosing the steps (8 atoms): 16 s on 8 vCPUs (AMD EPYC).", "r²SCAN+rVV10 single point of a molecule in our DFT code, with a search for lower electronic states (8 atoms): 25 s on 8 vCPUs (AMD EPYC).", "r²SCAN+rVV10 search for saddles and their ends in our DFT code, with the learned potential PET-MAD choosing the steps (152 atoms): 777 s on 16 vCPUs (AMD EPYC).", "rev-vdW-DF2 single point of a molecule in our DFT code, with a search for lower electronic states (8 atoms): 11 s on 8 vCPUs (AMD EPYC).", "RPBE single point of a molecule in our DFT code, with a search for lower electronic states (8 atoms): 6 s on 8 vCPUs (AMD EPYC).", "HSE06-D3(BJ) single point of a molecule in our DFT code, with a search for lower electronic states (8 atoms): 13 s on 8 vCPUs (AMD EPYC).", "rev-vdW-DF2 single point in our DFT code, with a search for lower electronic states, 2 runs (144 to 152 atoms): 114 to 119 s each on 16 vCPUs (Intel Xeon, Intel Xeon 6975P-C).", "RPBE single point in our DFT code, with a search for lower electronic states, 2 runs (144 to 152 atoms): 58 to 65 s each on 16 vCPUs (AMD EPYC).", "HSE06-D3(BJ) single point in our DFT code, with a search for lower electronic states (144 atoms): 17 s on one H200.", "rev-vdW-DF2 single points on 3 structures in our DFT code, with a search for lower electronic states (152 atoms): 446 s on 16 vCPUs (Intel Xeon).", "RPBE single points on 3 structures in our DFT code, with a search for lower electronic states (152 atoms): 513 s on 16 vCPUs (Intel Xeon).", "HSE06-D3(BJ) single points on 3 structures in our DFT code, with a search for lower electronic states (152 atoms): 3,279 s on 16 vCPUs (AMD EPYC 9755).", "r²SCAN+rVV10 force constants by finite differences in our DFT code, 4 runs (144 to 152 atoms): 688 to 6,601 s each on 16 vCPUs (AMD EPYC, Intel Xeon).", "r²SCAN+rVV10 force constants by finite differences in our DFT code (8 atoms): 80 s on 8 vCPUs (AMD EPYC).", "search for the lowest product with the learned potential PET-MAD and D3(BJ) (152 atoms): 400 s on 16 vCPUs (AMD EPYC).", "HSE06-D3(BJ) single point in our DFT code, with a search for lower electronic states (152 atoms): 946 s on 16 vCPUs (Intel Xeon)."]}